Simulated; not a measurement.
{"formula": "Y2Ru3Ir", "space_group": "P6_3/mmc", "property": "surface energy and work function", "of": {"face": "(0 0 0 1)", "terminations": ["Ir, with Y at 0.63 Å beneath it as cut", "Y, with 3 Ru at 1.62 Å beneath it as cut"]}, "method": {"name": "r²SCAN on a slab", "program": "dft", "known_error": "In our r²SCAN tests, work functions were 0.2 eV too low on average and up to 0.7 (37 faces of 16 crystals), and five elements' mean surface energies within 21% of measurement; compounds' are untested."}, "notes": ["The surface stress is rough: in our test on one face of a metal, it went from 0.8 to 1.9 N/m with the mesh and the thickness.", "The cut breaks 25.5 Y–Ru (3.23 Å), 12.7 Ru–Ir (2.73 Å), 12.7 Y–Ir (3.08 Å) and 12.7 Y–Y (3.26 Å) bonds per nm², for the two new faces together.", "The slab's two sides differ, so its energy and stress are their means, and any pair of numbers is in the order of the terminations.", "The slab is bare and stoichiometric. A learned potential (PET-OMat) chose its cut and starting positions, from which r²SCAN relaxed it, with its middle held. A reconstruction may have been missed, and no other thickness was tried.", "The values leave out spin–orbit coupling."], "caution": "The crystal's structure or ground state is in some doubt; see the notes after the results.", "values": {"mean_surface_energy_J_per_m2": 2.06, "work_function_eV": [3.13, 2.0], "mean_tensile_surface_stress_averaged_over_directions_N_per_m": 2.9, "outer_atoms_move_out_from_slab_middle_A": [{"Ir": -0.26}, {"Y": -0.13}]}, "structure": {"cell": {"a": 5.216, "c": 8.989}, "sites": [["Y", "4f", "1/3", "2/3", 0.0697], ["Ru", "6h", 0.829, 0.658, 0.25], ["Ir", "2a", 0, 0, 0]], "relaxed_in": "r²SCAN", "starting_structure": "a guess, made by putting other elements into another crystal's structure, and relaxing or resizing it with learned potentials", "slab": {"atoms": 24, "thickness_A": 18.0, "surface_cell": {"a": 5.22, "b": 5.22, "gamma": 120.0}}}, "ground_state": {"method": "r²SCAN", "program": "dft", "energy_above_hull_meV_per_atom": 0, "magnetic_order": "none"}, "notes_on_the_results": {"notes": ["Another cut of this face gives 2.07 J/m².", "The remaining notes are on the crystal's structure and ground state.", "Learned potentials relaxed some other structures of this formula and put them higher, and DFT didn't calculate them, so one may still be lower."]}, "run_times": {"this_property": ["The learned potential PET-OMat, first guess at the structure, which DFT may not use (12 atoms): 10 s on 4 vCPUs (AMD EPYC).", "The learned potential PET-OMat, screening and relaxations of candidate slabs, 3 runs (at most 112 atoms): from 44 s (1 face) to 3.0 min (12 faces) on 16 vCPUs (AMD EPYC), summing to 5.1 min.", "r²SCAN relaxation in a fixed cell, 5 runs (cell with vacuum): from 26 s (24 atoms, 49 k-points, 6 steps) to 3.3 min (72 atoms, 16 k-points, 6 steps) on 16 vCPUs (Intel Xeon), summing to 8.3 min.", "r²SCAN single point, 10 runs: from 13 s (12 atoms, 968 k-points) to 5.6 min (72 atoms, 36 k-points, cell with vacuum) on 16 vCPUs (Intel Xeon), summing to 17 min.", "Together these used 8.2 vCPU-hours.", "These runs were for 5 cuts of its faces together."]}}